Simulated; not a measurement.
{"material": "Sr₀.₅Ca₀.₅SnO₃/LaAl₀.₂₅In₀.₇₅O₃ on LaAl₀.₂₅In₀.₇₅O₃(001)", "family": "junctions of perovskite oxides", "design": {"substrate": "LaAl0.25In0.75O3", "face": "001", "first": "Sr0.5Ca0.5SnO3", "second": "LaAl0.25In0.75O3"}, "junction": "Sr₀.₅Ca₀.₅SnO₃/LaAl₀.₂₅In₀.₇₅O₃ on LaAl₀.₂₅In₀.₇₅O₃(001)", "structure": "perovskite", "substrate": "LaAl₀.₂₅In₀.₇₅O₃", "face": "(001)", "method": {"program": "dft", "version": "0.2.0 for most permittivities and relaxations of superlattices", "settings": "PAW at 520 eV. Each layer is relaxed in r²SCAN as a strained bulk crystal. Its band edges are those of a dielectric-dependent hybrid, which is PBE0 with its share of exact exchange set once to the inverse of the layer's electronic permittivity in r²SCAN. r²SCAN adds the shifts from a finer k-mesh and from spin–orbit coupling. The potentials at the atoms of an r²SCAN superlattice line up the two layers, whose middles are held while the interfaces relax, and the barriers are the mean of its two interfaces'."}, "check_against_measurements": {"summary": "The barrier for holes was compared with five measured junctions (Schafranek et al., 2011; Treske et al., 2015; Baniecki et al., 2017; Kim et al., 2019; Hoffmann et al., 2026), which are too few for a verdict. Two of the five are photoemission values that their authors think 0.3 and 0.4 eV too small, and two more junctions were left out since laboratories disagree. Its mean error was 0.58 eV in a value, more than the measured values' mean size of 0.34 eV, and 0.43 eV in a change between two junctions, which beats predicting no change (0.73 eV) only through one of the five. Two barriers calculated as 1.1 eV were measured as 0.16 and 0.30 eV, and one calculated as −0.54 eV as 0.15 eV. HSE06, which hadn't been chosen beforehand, did better on the same five, with 0.37 eV in a value and 0.16 eV in a change. The barrier for electrons did worse than predicting no change, with a mean error of 1.2 eV on six junctions, whose values were derived from valence offsets and gaps, or from tunnelling fits that their authors call underestimates (Kim et al., 2017 and 2019; Cho et al., 2021). Alloys and the gaps are unchecked.", "properties": {"barrier for holes": {"bar": "missed, with too few cases, an error in a change of 0.43 eV, against a bar of 0.35 and 0.73 for predicting no change, and an error in a value of 0.58 eV, against a bar of 0.17", "least_change_taken_as_resolved": "0.75 eV"}}, "failed": {"barrier for electrons": "an error in a change of 0.83 eV, against a bar of 0.13 and 0.27 for predicting no change"}}, "warnings": "An alloy is one small ordered cell, the interfaces are undoped, and the atoms don't vibrate. Whether a layer could be grown, or would relax its strain, separate or take another structure, is untested. Each bulk layer keeps a centre of inversion, so a ferroelectric is calculated unpolarised. The superlattice's free planes can polarise. In five junctions with a titanate, barring their moves in the plane changed the r²SCAN line-up by up to 0.05 eV. Relaxed in the DFT code's r²SCAN, eleven alloys' lattice constants lay from 0.1% below to 0.8% above the interpolated ones, so an alloy's strains can be out by that much. Two B cations in equal amounts are in rock-salt order, whose gap may be far from a random alloy's. The layers share an AO plane at one interface and a BO₂ plane at the other, and the barriers are the mean of the two. Those planes leave no charge even where the cations' valences differ, so any electron gas is left out.", "definitions": "The barrier for electrons is the second layer's conduction edge less the first's, and that for holes is the first's valence edge less the second's. Of the four methods, the last is the result, and the only one that the check against measurements speaks of. The substrate only sets the lattice in the plane. Strain is positive under tension, against a lattice that in an alloy is interpolated linearly between calculated ones.", "barriers_from_the_first_layer_into_the_second_eV": {"r²SCAN": {"electrons": 1.692, "holes": -0.563}, "HSE06": {"electrons": 1.759, "holes": -0.701}, "dielectric-dependent hybrid": {"electrons": 1.694, "holes": -0.85}, "that hybrid with spin–orbit coupling": {"electrons": 1.695, "holes": -0.856}}, "calculated_alignment": "staggered (type II)", "layers": [{"material": "Sr₀.₅Ca₀.₅SnO₃", "is_an_ordered_model_of_an_alloy": true, "strains_along_the_cell_vectors_in_the_plane_percent": [1.1, 1.1], "principal_strains_in_the_plane_percent": [1.1, 1.1], "strain_along_the_growth_percent": -0.66, "mean_bonds_A": {"Sn–O": 2.072}, "mean_B_O_B_angles_degrees": {"in the plane": 153.0, "across the plane": 150.3}, "electronic_permittivity_r2scan": 4.0, "share_of_exact_exchange": 0.25, "orbitals_of_the_edges_r2scan": {"valence": {"O 2p": 0.99, "Sr 4p": 0.006}, "conduction": {"O 2s": 0.233, "O 2p": 0.234, "Sn 5s": 0.408, "Sr 5s": 0.06, "Ca 4s": 0.057}}, "gap_eV": {"r²SCAN": 2.798, "HSE06": 3.717, "dielectric-dependent hybrid": 4.441, "that hybrid with spin–orbit coupling": 4.445}, "structure_before_relaxing_A": {"symbols": ["O", "O", "O", "O", "O", "O", "O", "O", "O", "O", "O", "O", "Sn", "Sn", "Sn", "Sn", "Sr", "Ca", "Sr", "Ca"], "cell": [[5.72, 0.0, 0.0], [0.0, 5.72, 0.0], [0.0, 0.0, 7.948852]], "positions": [[1.287, 1.573, -0.198737], [4.147, 1.287, 0.198737], [1.573, 4.433, -0.198737], [4.433, 4.147, 0.198737], [0.285978, 0.0, 1.987213], [2.574022, 2.86, 1.987213], [1.287, 1.573, 4.173163], [4.147, 1.287, 3.775689], [1.573, 4.433, 4.173163], [4.433, 4.147, 3.775689], [-0.285978, 0.0, 5.961639], [3.145978, 2.86, 5.961639], [0.0, 0.0, 0.0], [2.86, 2.86, 0.0], [0.0, 0.0, 3.974426], [2.86, 2.86, 3.974426], [2.86, 0.0, 1.987213], [0.0, 2.86, 1.987213], [2.86, 0.0, 5.961639], [0.0, 2.86, 5.961639]]}, "structure_after_relaxing_A": {"symbols": ["O", "O", "O", "O", "O", "O", "O", "O", "O", "O", "O", "O", "Sn", "Sn", "Sn", "Sn", "Sr", "Ca", "Sr", "Ca"], "cell": [[5.72, 0.0, 0.0], [0.0, 5.72, 0.0], [0.0, 0.0, 7.94841]], "positions": [[1.179087, 1.676662, 7.545363], [4.066555, 1.213084, 0.304684], [1.653445, 4.506916, 7.643726], [4.540913, 4.043338, 0.403048], [0.438936, 0.247473, 1.987103], [2.314801, 2.91755, 1.987103], [1.179087, 1.676662, 4.377253], [4.066555, 1.213084, 3.669521], [1.653445, 4.506916, 4.278889], [4.540913, 4.043338, 3.571158], [5.281064, -0.247473, 5.961308], [3.405199, 2.80245, 5.961308], [0.0, -0.0, -0.0], [2.86, 2.86, -0.0], [0.0, -0.0, 3.974205], [2.86, 2.86, 3.974205], [2.894776, -0.203832, 1.987103], [-0.052515, 2.625335, 1.987103], [2.825224, 0.203832, 5.961308], [0.052515, 3.094665, 5.961308]]}}, {"material": "LaAl₀.₂₅In₀.₇₅O₃", "is_an_ordered_model_of_an_alloy": true, "strains_along_the_cell_vectors_in_the_plane_percent": [0.0, 0.0], "principal_strains_in_the_plane_percent": [0.0, 0.0], "strain_along_the_growth_percent": 0.65, "mean_bonds_A": {"In–O": 2.155, "Al–O": 1.964}, "mean_B_O_B_angles_degrees": {"in the plane": 148.6, "across the plane": 147.7}, "electronic_permittivity_r2scan": 4.42, "share_of_exact_exchange": 0.226, "orbitals_of_the_edges_r2scan": {"valence": {"O 2p": 0.919, "In 4d": 0.062, "La 5d": 0.008, "La 4f": 0.008}, "conduction": {"O 2s": 0.253, "O 2p": 0.153, "In 5s": 0.317, "Al 3s": 0.026, "La 5s": 0.022, "La 6s": 0.205, "La 5d": 0.007, "La 4f": 0.016}}, "gap_eV": {"r²SCAN": 3.927, "HSE06": 4.775, "dielectric-dependent hybrid": 5.285, "that hybrid with spin–orbit coupling": 5.284}, "structure_before_relaxing_A": {"symbols": ["O", "O", "O", "O", "O", "O", "O", "O", "O", "O", "O", "O", "In", "In", "In", "Al", "La", "La", "La", "La"], "cell": [[5.72, 0.0, 0.0], [0.0, 5.72, 0.0], [0.0, 0.0, 8.089]], "positions": [[1.287, 1.573, -0.202233], [4.147, 1.287, 0.202233], [1.573, 4.433, -0.202233], [4.433, 4.147, 0.202233], [0.285989, 0.0, 2.02225], [2.574011, 2.86, 2.02225], [1.287, 1.573, 4.246733], [4.147, 1.287, 3.842267], [1.573, 4.433, 4.246733], [4.433, 4.147, 3.842267], [-0.285989, 0.0, 6.06675], [3.145989, 2.86, 6.06675], [0.0, 0.0, 0.0], [2.86, 2.86, 0.0], [0.0, 0.0, 4.0445], [2.86, 2.86, 4.0445], [2.86, 0.0, 2.02225], [0.0, 2.86, 2.02225], [2.86, 0.0, 6.06675], [0.0, 2.86, 6.06675]]}, "structure_after_relaxing_A": {"symbols": ["O", "O", "O", "O", "O", "O", "O", "O", "O", "O", "O", "O", "In", "In", "In", "Al", "La", "La", "La", "La"], "cell": [[5.72, 0.0, 0.0], [0.0, 5.72, 0.0], [0.030666, 0.016403, 8.141482]], "positions": [[1.149659, 1.761294, 7.660545], [3.969048, 1.118419, 0.443718], [1.781618, 4.617984, 7.697764], [4.601007, 3.975109, 0.480937], [0.579841, 0.19339, 2.054926], [2.321046, 3.031358, 2.189291], [1.333818, 1.729078, 4.46323], [4.00277, 1.306017, 3.6671], [1.747897, 4.430386, 4.474382], [4.416848, 4.007326, 3.678252], [5.170826, -0.176987, 6.086556], [3.42962, 2.705045, 5.95219], [0.0, -0.0, 0.0], [2.86, 2.86, 0.0], [0.015333, 0.008202, 4.070741], [2.875333, 2.868202, 4.070741], [2.930351, -0.251239, 2.104733], [-0.045152, 2.643764, 2.107269], [2.820316, 0.267643, 6.036749], [0.075819, 3.092639, 6.034213]]}}], "superlattice": {"thicknesses_A": {"LaAl₀.₂₅In₀.₇₅O₃": 22.4, "Sr₀.₅Ca₀.₅SnO₃": 25.8}, "atoms_held": [1, 3, 6, 8, 11, 14, 17, 20, 23, 26, 29, 31, 34, 36, 39, 42, 45, 48, 51, 53, 56, 59, 63, 66, 70, 73, 76, 79, 82, 85, 89, 92, 95, 98, 102, 105, 108, 111, 115, 118], "structure_before_relaxing_A": {"symbols": ["O", "O", "O", "O", "O", "O", "O", "O", "O", "O", "O", "O", "O", "O", "O", "O", "O", "O", "O", "O", "O", "O", "O", "O", "O", "O", "O", "O", "O", "O", "O", "O", "O", "In", "In", "In", "In", "In", "In", "In", "In", "Al", "Al", "Al", "La", "La", "La", "La", "La", "La", "La", "La", "La", "La", "La", "O", "O", "O", "O", "O", "O", "O", "O", "O", "O", "O", "O", "O", "O", "O", "O", "O", "O", "O", "O", "O", "O", "O", "O", "O", "O", "O", "O", "O", "O", "O", "O", "O", "O", "O", "O", "O", "O", "O", "Sn", "Sn", "Sn", "Sn", "Sn", "Sn", "Sn", "Sn", "Sn", "Sn", "Sn", "Sn", "Sn", "Sr", "Sr", "Sr", "Ca", "Ca", "Ca", "Sr", "Sr", "Sr", "Sr", "Ca", "Ca", "Ca"], "cell": [[5.72, 0.0, 0.0], [0.0, 5.72, 0.0], [0.084332, 0.045108, 48.221408]], "positions": [[1.203324, 1.789999, 47.740471], [1.149659, 1.761294, 7.660545], [1.180325, 1.777697, 15.802027], [3.999714, 1.134822, 8.5852], [4.03038, 1.151225, 16.726682], [1.835283, 4.646689, 47.77769], [1.781618, 4.617984, 7.697764], [1.812284, 4.634387, 15.839246], [4.631673, 3.991512, 8.622419], [4.662339, 4.007915, 16.763901], [0.579841, 0.19339, 2.054926], [0.610507, 0.209793, 10.196408], [0.641173, 0.226196, 18.33789], [2.321046, 3.031358, 2.189291], [2.351712, 3.047761, 10.330773], [2.382378, 3.064164, 18.472255], [1.333818, 1.729078, 4.46323], [1.364484, 1.745481, 12.604712], [1.39515, 1.761884, 20.746194], [4.00277, 1.306017, 3.6671], [4.033436, 1.32242, 11.808582], [4.064102, 1.338823, 19.950064], [1.747897, 4.430386, 4.474382], [1.778563, 4.446789, 12.615864], [1.809229, 4.463192, 20.757346], [4.416848, 4.007326, 3.678252], [4.447514, 4.023729, 11.819734], [4.47818, 4.040132, 19.961216], [5.170826, 5.543013, 6.086556], [5.201492, 5.559416, 14.228038], [3.42962, 2.705045, 5.95219], [3.460286, 2.721448, 14.093672], [3.490952, 2.737851, 22.235154], [-0.0, -0.0, 0.0], [0.030666, 0.016403, 8.141482], [0.061332, 0.032806, 16.282964], [2.890666, 2.876403, 8.141482], [2.921332, 2.892806, 16.282964], [0.015333, 0.008202, 4.070741], [0.045999, 0.024605, 12.212223], [0.076665, 0.041008, 20.353705], [2.875333, 2.868202, 4.070741], [2.905999, 2.884605, 12.212223], [2.936665, 2.901008, 20.353705], [2.930351, 5.468761, 2.104733], [2.961017, 5.485164, 10.246215], [2.991683, 5.501567, 18.387697], [5.674848, 2.643764, 2.107269], [5.705514, 2.660167, 10.248751], [5.73618, 2.67657, 18.390233], [2.820316, 0.267643, 6.036749], [2.850982, 0.284046, 14.178231], [0.075819, 3.092639, 6.034213], [0.106485, 3.109042, 14.175695], [0.137151, 3.125445, 22.317177], [1.263418, 1.72177, 23.973131], [1.263418, 1.72177, 31.921541], [1.263418, 1.72177, 39.869951], [4.150887, 1.258192, 24.680862], [4.150887, 1.258192, 32.629272], [4.150887, 1.258192, 40.577682], [4.066555, 1.213084, 0.304684], [1.737777, 4.552024, 24.071494], [1.737776, 4.552024, 32.019904], [1.737777, 4.552024, 39.968314], [4.625244, 4.088446, 24.779226], [4.625244, 4.088446, 32.727636], [4.625244, 4.088446, 40.676046], [4.540913, 4.043338, 0.403048], [0.523267, 0.292581, 26.363281], [0.523267, 0.292581, 34.311691], [0.523267, 0.292581, 42.260101], [2.399132, 2.962658, 26.363281], [2.399132, 2.962658, 34.311691], [2.399132, 2.962658, 42.260101], [1.263418, 1.72177, 28.753431], [1.263419, 1.72177, 36.701841], [1.263418, 1.72177, 44.650251], [4.150887, 1.258192, 28.045699], [4.150887, 1.258192, 35.994109], [4.150887, 1.258192, 43.942519], [1.737777, 4.552024, 28.655067], [1.737776, 4.552024, 36.603477], [1.737776, 4.552024, 44.551887], [4.625244, 4.088446, 27.947336], [4.625244, 4.088446, 35.895746], [4.625245, 4.088446, 43.844156], [5.365396, 5.517635, 22.389076], [5.365396, 5.517635, 30.337486], [5.365396, 5.517635, 38.285896], [5.365396, 5.517635, 46.234306], [3.48953, 2.847558, 30.337486], [3.489531, 2.847558, 38.285896], [3.489531, 2.847558, 46.234306], [0.084331, 0.045108, 24.376178], [0.084331, 0.045108, 32.324588], [0.084331, 0.045108, 40.272998], [2.944332, 2.905108, 24.376178], [2.944332, 2.905108, 32.324588], [2.944331, 2.905108, 40.272998], [2.86, 2.86, -0.0], [0.084331, 0.045108, 28.350383], [0.084331, 0.045108, 36.298793], [0.084331, 0.045108, 44.247203], [2.944332, 2.905108, 28.350383], [2.944331, 2.905108, 36.298793], [2.944331, 2.905108, 44.247203], [2.979108, 5.561276, 26.363281], [2.979107, 5.561276, 34.311691], [2.979107, 5.561276, 42.260101], [5.751816, 2.670443, 26.363281], [5.751816, 2.670443, 34.311691], [5.751816, 2.670443, 42.260101], [2.909556, 0.24894, 22.389076], [2.909556, 0.24894, 30.337486], [2.909555, 0.24894, 38.285896], [2.909556, 0.24894, 46.234306], [0.136846, 3.139773, 30.337486], [0.136846, 3.139773, 38.285896], [0.136846, 3.139773, 46.234306]]}, "structure_after_relaxing_A": {"symbols": ["O", "O", "O", "O", "O", "O", "O", "O", "O", "O", "O", "O", "O", "O", "O", "O", "O", "O", "O", "O", "O", "O", "O", "O", "O", "O", "O", "O", "O", "O", "O", "O", "O", "In", "In", "In", "In", "In", "In", "In", "In", "Al", "Al", "Al", "La", "La", "La", "La", "La", "La", "La", "La", "La", "La", "La", "O", "O", "O", "O", "O", "O", "O", "O", "O", "O", "O", "O", "O", "O", "O", "O", "O", "O", "O", "O", "O", "O", "O", "O", "O", "O", "O", "O", "O", "O", "O", "O", "O", "O", "O", "O", "O", "O", "O", "Sn", "Sn", "Sn", "Sn", "Sn", "Sn", "Sn", "Sn", "Sn", "Sn", "Sn", "Sn", "Sn", "Sr", "Sr", "Sr", "Ca", "Ca", "Ca", "Sr", "Sr", "Sr", "Sr", "Ca", "Ca", "Ca"], "cell": [[5.72, 0.0, 0.0], [0.0, 5.72, 0.0], [0.084332, 0.045108, 48.221408]], "positions": [[1.187926, 1.922114, 47.895301], [1.149659, 1.761294, 7.660545], [1.179729, 1.779858, 15.795706], [3.999714, 1.134822, 8.5852], [4.021249, 1.147538, 16.73834], [1.890633, 4.669209, 48.060676], [1.781618, 4.617984, 7.697764], [1.811017, 4.639347, 15.841271], [4.631673, 3.991512, 8.622419], [4.663206, 4.012811, 16.78197], [0.522764, 0.215311, 2.057421], [0.610507, 0.209793, 10.196408], [0.627254, 0.237085, 18.341927], [2.353881, 2.986425, 2.156398], [2.351712, 3.047761, 10.330773], [2.397791, 3.052359, 18.45468], [1.34501, 1.731096, 4.457006], [1.364484, 1.745481, 12.604712], [1.373834, 1.759611, 20.705366], [4.009725, 1.331351, 3.691347], [4.033436, 1.32242, 11.808582], [4.078832, 1.378792, 20.006281], [1.744428, 4.430014, 4.437686], [1.778563, 4.446789, 12.615864], [1.711191, 4.383762, 20.697897], [4.400678, 4.023595, 3.689483], [4.447514, 4.023729, 11.819734], [4.43433, 4.067148, 20.025188], [5.173421, 5.54476, 6.087426], [5.201492, 5.559416, 14.228038], [3.426096, 2.715102, 5.960899], [3.460286, 2.721448, 14.093672], [3.420091, 2.827774, 22.318705], [0.008565, 0.036915, -0.016642], [0.030666, 0.016403, 8.141482], [0.057588, 0.039713, 16.287696], [2.890666, 2.876403, 8.141482], [2.922852, 2.897409, 16.285112], [0.001556, 0.02095, 4.071573], [0.045999, 0.024605, 12.212223], [0.077373, 0.044391, 20.37041], [2.890117, 2.871455, 4.081232], [2.905999, 2.884605, 12.212223], [2.886962, 2.899479, 20.342404], [2.898714, 5.50696, 2.125085], [2.961017, 5.485164, 10.246215], [2.97971, 5.521386, 18.40776], [5.666127, 2.673504, 2.092238], [5.705514, 2.660167, 10.248751], [5.738199, 2.69857, 18.41907], [2.81872, 0.266215, 6.037861], [2.850982, 0.284046, 14.178231], [0.075201, 3.091169, 6.030237], [0.106485, 3.109042, 14.175695], [0.129867, 3.081902, 22.259134], [1.294094, 1.686153, 23.968895], [1.263418, 1.72177, 31.921541], [1.264355, 1.718773, 39.86985], [4.190727, 1.280596, 24.705653], [4.150887, 1.258192, 32.629272], [4.154593, 1.253053, 40.578229], [3.979049, 1.247827, 0.479713], [1.727583, 4.523053, 24.021094], [1.737776, 4.552024, 32.019904], [1.73942, 4.546925, 39.96233], [4.6414, 4.064741, 24.765406], [4.625244, 4.088446, 32.727636], [4.629774, 4.083285, 40.670045], [4.47047, 4.068363, 0.550066], [0.539696, 0.27451, 26.364455], [0.523267, 0.292581, 34.311691], [0.537403, 0.281621, 42.259142], [2.401662, 2.96636, 26.340087], [2.399132, 2.962658, 34.311691], [2.402181, 2.962694, 42.264603], [1.257645, 1.721874, 28.74105], [1.263419, 1.72177, 36.701841], [1.291719, 1.705375, 44.659055], [4.152116, 1.252342, 28.033404], [4.150887, 1.258192, 35.994109], [4.172754, 1.263626, 43.92691], [1.738737, 4.547953, 28.652029], [1.737776, 4.552024, 36.603477], [1.762611, 4.542829, 44.574404], [4.623825, 4.08613, 27.938482], [4.625244, 4.088446, 35.895746], [4.647149, 4.066252, 43.827623], [5.351935, 5.581616, 22.43295], [5.365386, 5.515591, 30.335604], [5.365396, 5.517635, 38.285896], [5.34989, 5.483727, 46.188443], [3.486231, 2.84298, 30.329943], [3.489531, 2.847558, 38.285896], [3.512334, 2.822302, 46.26663], [0.087388, 0.029789, 24.39204], [0.084331, 0.045108, 32.324588], [0.088652, 0.039494, 40.273162], [2.963949, 2.889662, 24.337063], [2.944332, 2.905108, 32.324588], [2.945815, 2.901437, 40.277677], [2.834921, 2.894063, 0.048622], [0.085146, 0.037566, 28.350169], [0.084331, 0.045108, 36.298793], [0.096236, 0.036356, 44.243333], [2.941969, 2.900942, 28.335917], [2.944331, 2.905108, 36.298793], [2.964608, 2.898446, 44.258599], [2.986856, 5.554321, 26.343717], [2.979107, 5.561276, 34.311691], [2.990369, 5.553688, 42.268491], [5.750974, 2.656124, 26.376177], [5.751816, 2.670443, 34.311691], [5.75651, 2.658854, 42.247357], [2.894236, 0.221952, 22.242386], [2.909213, 0.247407, 30.335328], [2.909555, 0.24894, 38.285896], [2.920792, 0.263013, 46.264258], [0.136021, 3.135612, 30.340532], [0.136846, 3.139773, 38.285896], [0.130979, 3.146946, 46.159381]]}}, "run_times": ["r²SCAN relaxation of a strained layer in the DFT code, 4 runs (20 atoms): 38 to 69 s each on 16 vCPUs (AMD EPYC, Intel Xeon).", "r²SCAN bands and permittivity of a strained layer in the DFT code, 2 runs (20 atoms): 143 to 185 s each on 16 vCPUs (Intel Xeon).", "r²SCAN, HSE06, dielectric-dependent hybrid and spin–orbit levels of a strained layer in the DFT code, 2 runs (20 atoms): 192 to 236 s each on 16 vCPUs (AMD EPYC, Intel Xeon).", "r²SCAN relaxation of the superlattice (120 atoms): 320 s on 16 vCPUs (Intel Xeon)."]}